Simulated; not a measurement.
{"material": "amorphous La₅₃Ti₄₇ oxide", "nominal_atomic_percent": {"La": 19.38, "O": 63.44, "Ti": 17.18}, "how_its_cells_were_made": "The learned potential PET-MAD-S 1.6 cooled 6 melts of about 101 atoms (starting temperature 3600 to 4000 K) at 79 to 250 K/ps, with its pressure corrected to DFT's, to 45% of their starting temperature, and then to 300 K in a few ps. VASP, in r²SCAN+rVV10 without spin, then relaxed each glass's atoms and volume at 0 K. Springs kept the hot anions from pairing. So fast a quench leaves more disorder than a real glass has, and the composition may really crystallise or unmix.", "cell": "Number 6 of 6. One cell's values scatter about the glass's.", "atoms_in_the_cell": {"La": 20, "O": 64, "Ti": 17}, "structure": {"method": "A learned potential's quench, last relaxed in r²SCAN+rVV10 by our DFT code.", "cubic_cell_side_angstrom": 11.236, "positions_angstrom": {"La": [[3.69, 3.5, 10.5], [0.45, 8.87, 3.93], [11.15, 4.07, 0.62], [5.7, 0.23, 4.94], [11.1, 4.06, 7.88], [9.49, 0.2, 5.43], [8.08, 2.99, 10.19], [1.93, 11.06, 6.84], [4.99, 10.87, 8.87], [2.9, 6.32, 1.84], [6.02, 7.89, 11.01], [0.32, 0.92, 9.93], [5.76, 5.72, 7.61], [2.48, 10.2, 0.46], [8.31, 9.76, 2.24], [8.61, 3.64, 3.57], [5.96, 0.93, 1.21], [2.56, 2.01, 2.46], [10.71, 8.51, 7.76], [6.17, 6.81, 3.92]], "O": [[4.04, 6.73, 6.0], [4.64, 7.89, 2.36], [7.52, 7.13, 1.66], [10.0, 10.68, 8.97], [9.51, 6.21, 7.66], [2.19, 8.82, 2.41], [1.04, 3.24, 9.77], [10.64, 5.25, 2.96], [3.55, 3.68, 5.5], [8.06, 2.14, 5.34], [2.19, 11.02, 9.27], [4.11, 5.24, 3.73], [7.28, 0.77, 10.09], [5.13, 2.13, 3.41], [4.19, 10.74, 6.62], [3.76, 1.39, 0.47], [8.65, 9.65, 7.03], [4.13, 10.87, 2.69], [5.44, 8.64, 7.41], [6.9, 0.44, 7.29], [2.67, 8.67, 7.64], [11.23, 2.09, 6.2], [2.17, 1.2, 4.69], [0.04, 10.0, 6.02], [8.36, 1.01, 1.95], [7.12, 3.79, 8.05], [7.11, 9.65, 9.15], [0.23, 9.48, 11.21], [2.32, 2.19, 7.26], [1.38, 4.91, 6.25], [3.97, 4.32, 8.19], [4.98, 5.71, 0.72], [5.15, 8.98, 4.7], [5.52, 2.36, 6.16], [1.36, 3.78, 3.99], [7.28, 7.17, 8.75], [6.33, 4.76, 5.37], [6.43, 9.92, 0.87], [0.93, 0.81, 1.14], [4.19, 6.65, 9.33], [8.46, 6.11, 3.91], [2.19, 7.63, 11.2], [9.88, 8.08, 2.64], [9.94, 4.61, 5.51], [0.96, 7.31, 9.13], [6.4, 4.43, 2.84], [9.67, 7.68, 9.97], [2.31, 4.06, 1.13], [10.38, 10.88, 3.17], [7.66, 10.48, 4.27], [6.1, 3.23, 0.29], [1.73, 6.47, 4.14], [7.35, 5.5, 10.52], [7.45, 7.21, 6.13], [8.62, 4.62, 1.37], [8.9, 1.78, 8.1], [9.82, 4.64, 9.78], [4.58, 1.9, 8.85], [10.02, 2.0, 0.1], [2.66, 9.27, 4.96], [10.84, 6.46, 0.79], [4.07, 9.13, 10.22], [10.61, 2.55, 2.74], [10.58, 7.2, 5.41]], "Ti": [[6.58, 4.86, 1.01], [0.26, 7.75, 10.87], [8.24, 11.17, 8.73], [5.19, 3.72, 4.4], [1.58, 2.66, 5.52], [7.35, 2.28, 7.01], [10.27, 1.1, 1.85], [2.94, 5.5, 5.24], [8.81, 6.2, 9.47], [7.24, 8.59, 7.56], [0.28, 5.22, 4.5], [9.24, 6.47, 2.11], [9.08, 6.29, 5.75], [3.96, 8.72, 6.24], [4.07, 2.76, 7.35], [3.79, 9.23, 3.33], [2.92, 7.82, 9.37]]}}, "density": {"method": "The volume that VASP's r²SCAN+rVV10 gave after the learned potential's quench.", "known_error": "It was 4% from the measured density (root mean square) in 45 oxide glasses and dense films.", "g_per_cm3": 5.4}, "thermal_conductivity": {"method": "Calculated by the harmonic theory of Allen and Feldman, in r²SCAN+rVV10 without spin, by our plane-wave PAW DFT code. That relaxed the cell's atoms again at its volume, to 0.003 eV/Å, and found its force constants by perturbation theory, at 500 eV and Γ. They were interpolated to 4×4×4 wavevectors, with the long-ranged forces of the Born charges. A mode's diffusivity sums its couplings to the others by the heat flux, and we gave that sum's delta function a Gaussian's standard deviation of 1 meV, which is four spacings of the lower half of the modes. The modes have Bose–Einstein statistics, and the structure is frozen at every temperature. Anharmonicity, the long free paths of sound waves, any electrons' heat and a film's interfaces are left out.", "known_error": "It usually reads low, and it failed its check on films. For about 55 bulk oxide glasses at room temperature, it gave a median 0.8 of the measured value, and 0.65 to 1.1 for eight in ten. About a quarter of those were measured as diffusivities, which we multiplied by our own heat capacities. For 19 oxide and nitride films the median was 0.8 too, but that range was 0.5 to 1.6, and it predicted the changes between one laboratory's films no better than assuming none. In–Zn and In–Ga–Zn oxides read 0.45 to 0.75, and no oxide of Hf or Zr could be checked. Other temperatures are nearly unchecked, and the cold values can be much lower still, as Si₃N₄'s was at 100 K.", "cautions": ["Some of these results are doubtful; see the notes after them."], "at_300_k_w_per_m_k": 0.834, "along_x_y_and_z_at_300_k_w_per_m_k": [0.841, 0.799, 0.862], "by_temperature_w_per_m_k": {"100 K": 0.415, "150 K": 0.576, "200 K": 0.693, "250 K": 0.776, "300 K": 0.834, "400 K": 0.906, "500 K": 0.946, "600 K": 0.97}, "notes_on_the_results": {"cautions": ["In this cell, some interpolated modes away from Γ are imaginary, and are left out."]}}, "dielectric_response": {"method": "Perturbation theory in r²SCAN+rVV10 by our DFT code, on a shifted 2×2×2 mesh, with the ions' part from the harmonic modes at Γ. One soft mode can dominate that part in a cell.", "known_error": "These weren't themselves checked against measurements. In 356 oxide cells both constants were a median 2% above those of a method in VASP, whose static constant erred by about 25% against measured oxides. That one was 1.6 to 1.8 times too high for five of nine films with much La or Zr, and only 0.4 to 0.6 of the four highest measured constants, those of Nb₂O₅, SrTa₂O₆, LaLuO₃ and a bismuth borate.", "electronic_dielectric_constant": 4.63, "static_dielectric_constant": 27.6, "mean_born_charges_e": {"La": 4.28, "O": -2.56, "Ti": 4.6}}, "notes_on_the_results": {"remarks": ["1 of the 6 melts showed Bragg peaks at first, and ended amorphous only when cooled again, faster."]}, "run_times": ["r²SCAN+rVV10 relaxation, perturbation theory with a field and Allen–Feldman sums in our DFT code (101 atoms): 645 s on 16 vCPUs (AMD EPYC)."]}